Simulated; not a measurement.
{"formula": "Ba3Pu2MoO9", "space_group": "Pc", "property": "electric field gradients and quadrupole couplings", "method": {"name": "r²SCAN+U (U = 1 eV on Pu and 2.7 eV on Mo)", "program": "dft", "known_error": "In our tests on 74 crystals, none a known magnet or with a U, 83 quadrupole couplings lay typically 10% from the measured ones, but small ones can be far off, and in four salts with nearly degenerate d orbitals Fe's Mössbauer splittings were mostly 1.6 to 3 times too large."}, "notes": ["The gradients are for atoms at rest. Vzz is the tensor's principal value of largest size. A coupling is the size of eQVzz/h, for the isotope's tabulated quadrupole moment Q (Stone, IAEA, INDC(NDS)-0833, 2021). A site's number counts its element's sites in the structure's order.", "Spin–orbit coupling is left out, which can move the gradients at and beside Pu. In our tests it moved some heavy elements' by next to nothing, and Bi's in Bi₂Se₃ by over half.", "The gradients are those of the magnetic state, whose order, uneven filling of the orbitals or slight distortion can give a site a gradient or an asymmetry that the structure's symmetry forbids. Where it makes a site's atoms differ, the largest is given. An NQR line leaves out the hyperfine field of that order, which would split it.", "The remaining notes are on the crystal's structure and ground state.", "The gap in r²SCAN+U may be too narrow, but a U on Mo or W can also open a gap in a crystal that is really a metal.", "r²SCAN+U can choose the wrong magnetic order, or give one to a crystal that really has none.", "With a U, an order of the d orbitals can distort a crystal far more than it really does."], "caution": "Some of these results are doubtful; see the notes after them.", "structure": {"cell": {"a": 7.465, "b": 6.025, "c": 10.583, "beta": 91.15}, "sites": [["Ba", "2a", 0, 0.2454, 0], ["Ba", "2a", 0.3176, 0.2522, 0.6634], ["Ba", "2a", 0.6621, 0.2536, 0.3297], ["Pu", "2a", 0.4846, 0.2504, 0.9975], ["Pu", "2a", 0.8346, 0.2492, 0.6644], ["Mo", "2a", 0.1594, 0.2506, 0.3308], ["O", "2a", 0.0001, 0.2506, 0.4949], ["O", "2a", 0.0239, 0.0163, 0.763], ["O", "2a", 0.2926, 0.4803, 0.8969], ["O", "2a", 0.3182, 0.2492, 0.1664], ["O", "2a", 0.3355, 0.0446, 0.4185], ["O", "2a", 0.6304, 0.458, 0.5701], ["O", "2a", 0.6613, 0.2552, 0.8323], ["O", "2a", 0.6906, 0.0468, 0.0945], ["O", "2a", 0.9804, 0.4531, 0.2416]], "relaxed_in": "r²SCAN+U (U = 1 eV on Pu and 2.7 eV on Mo)", "starting_structure": "a calculated one from the Alexandria database"}, "values": {"sites": {"Ba1": {"Vzz_1e21_V_per_m2": 8.78, "asymmetry": 0.28, "isotope": "137Ba", "quadrupole_coupling_size_MHz": 50.1, "highest_NQR_line_MHz": 25.4}, "Ba2": {"Vzz_1e21_V_per_m2": 9.06, "asymmetry": 0.29, "isotope": "137Ba", "quadrupole_coupling_size_MHz": 51.7, "highest_NQR_line_MHz": 26.2}, "Ba3": {"Vzz_1e21_V_per_m2": 9.72, "asymmetry": 0.23, "isotope": "137Ba", "quadrupole_coupling_size_MHz": 55.5, "highest_NQR_line_MHz": 28.0}, "Pu1": {"Vzz_1e21_V_per_m2": null}, "Pu2": {"Vzz_1e21_V_per_m2": null}, "Mo": {"Vzz_1e21_V_per_m2": -9.41, "asymmetry": 0.09, "isotope": "95Mo", "quadrupole_coupling_size_MHz": 5.0, "highest_NQR_line_MHz": 1.5}, "O1": {"Vzz_1e21_V_per_m2": 2.64, "asymmetry": 0.25, "Vzz_axis": "along its bonds to Mo and Pu", "isotope": "17O", "quadrupole_coupling_size_MHz": 1.63, "highest_NQR_line_MHz": 0.484}, "O2": {"Vzz_1e21_V_per_m2": -2.23, "asymmetry": 0.81, "Vzz_axis": "at 86° to its shortest bond (to Mo)", "isotope": "17O", "quadrupole_coupling_size_MHz": 1.38, "highest_NQR_line_MHz": 0.377}, "O3": {"Vzz_1e21_V_per_m2": -2.32, "asymmetry": 0.88, "Vzz_axis": "at 87° to its shortest bond (to Mo)", "isotope": "17O", "quadrupole_coupling_size_MHz": 1.44, "highest_NQR_line_MHz": 0.388}, "O4": {"Vzz_1e21_V_per_m2": 2.65, "asymmetry": 0.27, "Vzz_axis": "along its bonds to Mo and Pu", "isotope": "17O", "quadrupole_coupling_size_MHz": 1.64, "highest_NQR_line_MHz": 0.485}, "O5": {"Vzz_1e21_V_per_m2": -2.43, "asymmetry": 0.58, "Vzz_axis": "at 87° to its shortest bond (to Mo)", "isotope": "17O", "quadrupole_coupling_size_MHz": 1.5, "highest_NQR_line_MHz": 0.427}, "O6": {"Vzz_1e21_V_per_m2": 0.5, "asymmetry": 0.74, "Vzz_axis": "at 79° to its shortest bond (to Pu)", "isotope": "17O", "quadrupole_coupling_size_MHz": 0.309, "highest_NQR_line_MHz": 0.085}, "O7": {"Vzz_1e21_V_per_m2": -0.46, "asymmetry": 0.06, "Vzz_axis": "at 28° to its shortest bond (to Pu)", "isotope": "17O", "quadrupole_coupling_size_MHz": 0.287, "highest_NQR_line_MHz": 0.086}, "O8": {"Vzz_1e21_V_per_m2": -0.43, "asymmetry": 0.84, "Vzz_axis": "at 70° to its shortest bond (to Pu)", "isotope": "17O", "quadrupole_coupling_size_MHz": 0.264, "highest_NQR_line_MHz": 0.072}, "O9": {"Vzz_1e21_V_per_m2": -2.31, "asymmetry": 0.93, "Vzz_axis": "at 88° to its shortest bond (to Mo)", "isotope": "17O", "quadrupole_coupling_size_MHz": 1.43, "highest_NQR_line_MHz": 0.383}}}, "ground_state": {"method": "r²SCAN+U", "program": "dft", "energy_above_hull_meV_per_atom": 26, "magnetic_order": "ferrimagnetic", "kind_of_order_is_decided_in_this_method": false}, "notes_on_the_results": {"notes": ["In 10²¹ V/m², Vzz comes out as −20.6 (asymmetry 0.41) at Pu1 and −18.9 (asymmetry 0.18) at Pu2. That isn't given as a value, since the f shell may be partly filled, and this calculation can't be relied on for which of its orbitals are filled.", "By Löwdin's projections, O1's p orbital along the axis of Vzz holds 1.59 electrons, and the two across it 1.67 each on average; O4's p orbital along the axis of Vzz holds 1.59 electrons, and the two across it 1.67 each on average; O5's p orbital along the axis of Vzz holds 1.69 electrons, and the two across it 1.62 each on average. These counts move charge from anions to cations, so they compare only between sites with like neighbours, and to about 0.03 electron. In our tests an imbalance of under 0.2 electron followed the gradient poorly.", "Where the asymmetry is near 1, Vzz's sign and axis say little.", "The remaining notes are on the crystal's structure and ground state.", "The crystal's structure is within 0.1 Å of space group P2_1/c.", "The crystal's relaxation began in space group P-3m1 with 15 atoms in the primitive cell, and didn't keep that symmetry.", "The ground state's moments on plutonium are the spins alone, without the orbital moments that spin–orbit coupling brings. The real moments on plutonium, and their order, may be quite different, or they may vanish.", "The magnetic order is undecided, since the lowest states are too close to rank with confidence.", "The gap depends on the order: in r²SCAN+U and on the same k-points, another state, with opposed spins and no net moment, has a gap that is 0.14 eV wider.", "The electrons with a U may settle in several states, and this is the lowest that a search found in this cell."]}, "run_times": {"this_property": ["r²SCAN+U single point with electric field gradients (30 atoms, 90 k-points, spin-polarised): 4.7 min on 16 vCPUs (Intel Xeon).", "r²SCAN+U single point (30 atoms, 90 k-points, spin-polarised): 6.8 min on 16 vCPUs (Intel Xeon).", "Together these used 3.1 vCPU-hours."]}}